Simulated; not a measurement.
{"series": "Core levels after adsorption of Ru(chd)(CO)3 on Ru(0001)", "what_changes": "how the surface is ended", "about": "These values are gathered from the members' own records, and the series may have further members that aren't given here. A pair of members is compared in the methods that have both. The methods disagree on it if two put it in opposite orders, each by more than any stated margin, and it's otherwise too close to tell if one is within that margin. Signs are counted likewise. A percentage is null where the mean size is within the margin. Agreement between methods doesn't show that they're right.", "quantities": [{"quantity": "Ru 3d5/2 binding energy from the Fermi level, in eV", "methods_and_checks": ["Plane-wave PAW DFT in VASP 6.6.1, as the difference of total energies with and without a core hole, corrected on a surface for the hole's periodic images. Each functional takes the same structure, which r²SCAN+rVV10 in our DFT code relaxed, mostly from a learned potential's proposal. Each element's binding energies are tied to one measured line, so the functionals' agreement on their size shows little, and it's their changes between members that test them. The runs have a frozen core, and on our test molecules r²SCAN's 2p shifts of Al, Si, P and S were on average 6 to 7% larger than all-electron PySCF's, by up to 0.6 eV, and some metals' were off by as large a share or more. A small shift whose initial- and final-state parts nearly cancel can be off by a larger one. A member with unlike atoms of an element gives the sort that its note names. Unless the quantity names an element, that atom can be of another element from one member to the next, as the one that binds comes first. Outside metals each face has its own zero, its vacuum level, so a change of binding energy between faces includes that of their potentials, and spectra wouldn't show it as it stands. Members can differ in their site and coverage, and their own records have the known errors."], "members": [{"member": "bare Ru(0001)", "note": "3d5/2 of Ru in Ru(chd)(CO)3, bonded to 7 C, and to 2 Ru of the surface; its sort is unchecked against measurements", "r²SCAN": 280.6, "RPBE": 280.58, "PBEsol": 280.5}, {"member": "Ru(0001), with a quarter layer of O in hcp hollows (2×2)", "note": "3d5/2 of Ru in Ru(chd)(CO)3, bonded to 7 C, and to 3 Ru of the surface; its sort is unchecked against measurements", "r²SCAN": 280.71, "RPBE": 280.68, "PBEsol": 280.61}], "agreement": {"margin": 0.1, "all methods": {"on_each_member's_sign": {"agree": 2, "disagree": 0}, "on_each_pair's_order": {"agree": 0, "disagree": 0, "too_close_to_tell": 1}}, "RPBE against r²SCAN": {"on_each_member's_sign": {"agree": 2, "disagree": 0}, "on_each_pair's_order": {"agree": 0, "disagree": 0, "too_close_to_tell": 1}, "mean_difference": -0.025, "mean_absolute_difference_as_percent_of_the_mean_size": 0.0, "mean_absolute_difference_in_changes_between_members_as_percent_of_their_mean_size": 9.1}, "PBEsol against r²SCAN": {"on_each_member's_sign": {"agree": 2, "disagree": 0}, "on_each_pair's_order": {"agree": 1, "disagree": 0}, "mean_difference": -0.1, "mean_absolute_difference_as_percent_of_the_mean_size": 0.0, "mean_absolute_difference_in_changes_between_members_as_percent_of_their_mean_size": 0.0}}}, {"quantity": "shift from free Ru(chd)(CO)3's Ru bonded to 7 C, in eV", "methods_and_checks": ["Plane-wave PAW DFT in VASP 6.6.1, as the difference of total energies with and without a core hole, corrected on a surface for the hole's periodic images. Each functional takes the same structure, which r²SCAN+rVV10 in our DFT code relaxed, mostly from a learned potential's proposal. Each element's binding energies are tied to one measured line, so the functionals' agreement on their size shows little, and it's their changes between members that test them. The runs have a frozen core, and on our test molecules r²SCAN's 2p shifts of Al, Si, P and S were on average 6 to 7% larger than all-electron PySCF's, by up to 0.6 eV, and some metals' were off by as large a share or more. A small shift whose initial- and final-state parts nearly cancel can be off by a larger one. A member with unlike atoms of an element gives the sort that its note names. Unless the quantity names an element, that atom can be of another element from one member to the next, as the one that binds comes first. Outside metals each face has its own zero, its vacuum level, so a change of binding energy between faces includes that of their potentials, and spectra wouldn't show it as it stands. Members can differ in their site and coverage, and their own records have the known errors."], "members": [{"member": "bare Ru(0001)", "note": "3d5/2 of Ru in Ru(chd)(CO)3, bonded to 7 C, and to 2 Ru of the surface; counted from free Ru(chd)(CO)3's Ru bonded to 7 C; its sort is unchecked against measurements", "r²SCAN": -1.76, "RPBE": -1.78, "PBEsol": -1.56}, {"member": "Ru(0001), with a quarter layer of O in hcp hollows (2×2)", "note": "3d5/2 of Ru in Ru(chd)(CO)3, bonded to 7 C, and to 3 Ru of the surface; counted from free Ru(chd)(CO)3's Ru bonded to 7 C; its sort is unchecked against measurements", "r²SCAN": -1.5, "RPBE": -1.52, "PBEsol": -1.33}], "agreement": {"margin": 0.1, "all methods": {"on_each_member's_sign": {"agree": 2, "disagree": 0}, "on_each_pair's_order": {"agree": 1, "disagree": 0}}, "RPBE against r²SCAN": {"on_each_member's_sign": {"agree": 2, "disagree": 0}, "on_each_pair's_order": {"agree": 1, "disagree": 0}, "mean_difference": -0.02, "mean_absolute_difference_as_percent_of_the_mean_size": 1.2, "mean_absolute_difference_in_changes_between_members_as_percent_of_their_mean_size": 0.0}, "PBEsol against r²SCAN": {"on_each_member's_sign": {"agree": 2, "disagree": 0}, "on_each_pair's_order": {"agree": 1, "disagree": 0}, "mean_difference": 0.185, "mean_absolute_difference_as_percent_of_the_mean_size": 11.3, "mean_absolute_difference_in_changes_between_members_as_percent_of_their_mean_size": 11.5}}}, {"quantity": "O 1s binding energy from the Fermi level, in eV", "methods_and_checks": ["Plane-wave PAW DFT in VASP 6.6.1, as the difference of total energies with and without a core hole, corrected on a surface for the hole's periodic images. Each functional takes the same structure, which r²SCAN+rVV10 in our DFT code relaxed, mostly from a learned potential's proposal. Each element's binding energies are tied to one measured line, so the functionals' agreement on their size shows little, and it's their changes between members that test them. The runs have a frozen core, and on our test molecules r²SCAN's 2p shifts of Al, Si, P and S were on average 6 to 7% larger than all-electron PySCF's, by up to 0.6 eV, and some metals' were off by as large a share or more. A small shift whose initial- and final-state parts nearly cancel can be off by a larger one. A member with unlike atoms of an element gives the sort that its note names. Unless the quantity names an element, that atom can be of another element from one member to the next, as the one that binds comes first. Outside metals each face has its own zero, its vacuum level, so a change of binding energy between faces includes that of their potentials, and spectra wouldn't show it as it stands. Members can differ in their site and coverage, and their own records have the known errors."], "members": [{"member": "bare Ru(0001)", "note": "1s of O in Ru(chd)(CO)3, bonded to C, and to Ru of the surface; its sort is unchecked against measurements", "r²SCAN": 530.87, "RPBE": 530.89, "PBEsol": 531.03}, {"member": "Ru(0001), with a quarter layer of O in hcp hollows (2×2)", "note": "1s of O in Ru(chd)(CO)3, bonded to C, and to Ru of the surface; its sort is unchecked against measurements", "r²SCAN": 531.07, "RPBE": 531.09, "PBEsol": 531.23}], "agreement": {"margin": 0.1, "all methods": {"on_each_member's_sign": {"agree": 2, "disagree": 0}, "on_each_pair's_order": {"agree": 1, "disagree": 0}}, "RPBE against r²SCAN": {"on_each_member's_sign": {"agree": 2, "disagree": 0}, "on_each_pair's_order": {"agree": 1, "disagree": 0}, "mean_difference": 0.02, "mean_absolute_difference_as_percent_of_the_mean_size": 0.0, "mean_absolute_difference_in_changes_between_members_as_percent_of_their_mean_size": 0.0}, "PBEsol against r²SCAN": {"on_each_member's_sign": {"agree": 2, "disagree": 0}, "on_each_pair's_order": {"agree": 1, "disagree": 0}, "mean_difference": 0.16, "mean_absolute_difference_as_percent_of_the_mean_size": 0.0, "mean_absolute_difference_in_changes_between_members_as_percent_of_their_mean_size": 0.0}}}, {"quantity": "shift from free Ru(chd)(CO)3's O bonded to C, in eV", "methods_and_checks": ["Plane-wave PAW DFT in VASP 6.6.1, as the difference of total energies with and without a core hole, corrected on a surface for the hole's periodic images. Each functional takes the same structure, which r²SCAN+rVV10 in our DFT code relaxed, mostly from a learned potential's proposal. Each element's binding energies are tied to one measured line, so the functionals' agreement on their size shows little, and it's their changes between members that test them. The runs have a frozen core, and on our test molecules r²SCAN's 2p shifts of Al, Si, P and S were on average 6 to 7% larger than all-electron PySCF's, by up to 0.6 eV, and some metals' were off by as large a share or more. A small shift whose initial- and final-state parts nearly cancel can be off by a larger one. A member with unlike atoms of an element gives the sort that its note names. Unless the quantity names an element, that atom can be of another element from one member to the next, as the one that binds comes first. Outside metals each face has its own zero, its vacuum level, so a change of binding energy between faces includes that of their potentials, and spectra wouldn't show it as it stands. Members can differ in their site and coverage, and their own records have the known errors."], "members": [{"member": "bare Ru(0001)", "note": "1s of O in Ru(chd)(CO)3, bonded to C, and to Ru of the surface; counted from free Ru(chd)(CO)3's O bonded to C; its sort is unchecked against measurements", "r²SCAN": -3.26, "RPBE": -3.25, "PBEsol": -2.99}, {"member": "Ru(0001), with a quarter layer of O in hcp hollows (2×2)", "note": "1s of O in Ru(chd)(CO)3, bonded to C, and to Ru of the surface; counted from free Ru(chd)(CO)3's O bonded to C; its sort is unchecked against measurements", "r²SCAN": -2.9, "RPBE": -2.89, "PBEsol": -2.66}], "agreement": {"margin": 0.1, "all methods": {"on_each_member's_sign": {"agree": 2, "disagree": 0}, "on_each_pair's_order": {"agree": 1, "disagree": 0}}, "RPBE against r²SCAN": {"on_each_member's_sign": {"agree": 2, "disagree": 0}, "on_each_pair's_order": {"agree": 1, "disagree": 0}, "mean_difference": 0.01, "mean_absolute_difference_as_percent_of_the_mean_size": 0.3, "mean_absolute_difference_in_changes_between_members_as_percent_of_their_mean_size": 0.0}, "PBEsol against r²SCAN": {"on_each_member's_sign": {"agree": 2, "disagree": 0}, "on_each_pair's_order": {"agree": 1, "disagree": 0}, "mean_difference": 0.255, "mean_absolute_difference_as_percent_of_the_mean_size": 8.3, "mean_absolute_difference_in_changes_between_members_as_percent_of_their_mean_size": 8.3}}}, {"quantity": "C 1s binding energy from the Fermi level, in eV", "methods_and_checks": ["Plane-wave PAW DFT in VASP 6.6.1, as the difference of total energies with and without a core hole, corrected on a surface for the hole's periodic images. Each functional takes the same structure, which r²SCAN+rVV10 in our DFT code relaxed, mostly from a learned potential's proposal. Each element's binding energies are tied to one measured line, so the functionals' agreement on their size shows little, and it's their changes between members that test them. The runs have a frozen core, and on our test molecules r²SCAN's 2p shifts of Al, Si, P and S were on average 6 to 7% larger than all-electron PySCF's, by up to 0.6 eV, and some metals' were off by as large a share or more. A small shift whose initial- and final-state parts nearly cancel can be off by a larger one. A member with unlike atoms of an element gives the sort that its note names. Unless the quantity names an element, that atom can be of another element from one member to the next, as the one that binds comes first. Outside metals each face has its own zero, its vacuum level, so a change of binding energy between faces includes that of their potentials, and spectra wouldn't show it as it stands. Members can differ in their site and coverage, and their own records have the known errors."], "members": [{"member": "bare Ru(0001)", "note": "1s of C in Ru(chd)(CO)3, bonded to O and Ru, and to 3 Ru of the surface; its sort is unchecked against measurements", "r²SCAN": 285.38, "RPBE": 285.38, "PBEsol": 285.58}, {"member": "Ru(0001), with a quarter layer of O in hcp hollows (2×2)", "note": "1s of C in Ru(chd)(CO)3, bonded to O and Ru, and to 3 Ru of the surface; its sort is unchecked against measurements", "r²SCAN": 285.47, "RPBE": 285.47, "PBEsol": 285.67}], "agreement": {"margin": 0.1, "all methods": {"on_each_member's_sign": {"agree": 2, "disagree": 0}, "on_each_pair's_order": {"agree": 0, "disagree": 0, "too_close_to_tell": 1}}, "RPBE against r²SCAN": {"on_each_member's_sign": {"agree": 2, "disagree": 0}, "on_each_pair's_order": {"agree": 0, "disagree": 0, "too_close_to_tell": 1}, "mean_difference": 0.0, "mean_absolute_difference_as_percent_of_the_mean_size": 0.0, "mean_absolute_difference_in_changes_between_members_as_percent_of_their_mean_size": null}, "PBEsol against r²SCAN": {"on_each_member's_sign": {"agree": 2, "disagree": 0}, "on_each_pair's_order": {"agree": 0, "disagree": 0, "too_close_to_tell": 1}, "mean_difference": 0.2, "mean_absolute_difference_as_percent_of_the_mean_size": 0.1, "mean_absolute_difference_in_changes_between_members_as_percent_of_their_mean_size": null}}}, {"quantity": "shift from free Ru(chd)(CO)3's C bonded to O and Ru, in eV", "methods_and_checks": ["Plane-wave PAW DFT in VASP 6.6.1, as the difference of total energies with and without a core hole, corrected on a surface for the hole's periodic images. Each functional takes the same structure, which r²SCAN+rVV10 in our DFT code relaxed, mostly from a learned potential's proposal. Each element's binding energies are tied to one measured line, so the functionals' agreement on their size shows little, and it's their changes between members that test them. The runs have a frozen core, and on our test molecules r²SCAN's 2p shifts of Al, Si, P and S were on average 6 to 7% larger than all-electron PySCF's, by up to 0.6 eV, and some metals' were off by as large a share or more. A small shift whose initial- and final-state parts nearly cancel can be off by a larger one. A member with unlike atoms of an element gives the sort that its note names. Unless the quantity names an element, that atom can be of another element from one member to the next, as the one that binds comes first. Outside metals each face has its own zero, its vacuum level, so a change of binding energy between faces includes that of their potentials, and spectra wouldn't show it as it stands. Members can differ in their site and coverage, and their own records have the known errors."], "members": [{"member": "bare Ru(0001)", "note": "1s of C in Ru(chd)(CO)3, bonded to O and Ru, and to 3 Ru of the surface; counted from free Ru(chd)(CO)3's C bonded to O and Ru; its sort is unchecked against measurements", "r²SCAN": -2.62, "RPBE": -2.49, "PBEsol": -2.28}, {"member": "Ru(0001), with a quarter layer of O in hcp hollows (2×2)", "note": "1s of C in Ru(chd)(CO)3, bonded to O and Ru, and to 3 Ru of the surface; counted from free Ru(chd)(CO)3's C bonded to O and Ru; its sort is unchecked against measurements", "r²SCAN": -2.37, "RPBE": -2.25, "PBEsol": -2.07}], "agreement": {"margin": 0.1, "all methods": {"on_each_member's_sign": {"agree": 2, "disagree": 0}, "on_each_pair's_order": {"agree": 1, "disagree": 0}}, "RPBE against r²SCAN": {"on_each_member's_sign": {"agree": 2, "disagree": 0}, "on_each_pair's_order": {"agree": 1, "disagree": 0}, "mean_difference": 0.125, "mean_absolute_difference_as_percent_of_the_mean_size": 5.0, "mean_absolute_difference_in_changes_between_members_as_percent_of_their_mean_size": 4.0}, "PBEsol against r²SCAN": {"on_each_member's_sign": {"agree": 2, "disagree": 0}, "on_each_pair's_order": {"agree": 1, "disagree": 0}, "mean_difference": 0.32, "mean_absolute_difference_as_percent_of_the_mean_size": 12.8, "mean_absolute_difference_in_changes_between_members_as_percent_of_their_mean_size": 16.0}}}, {"quantity": "shift from free Ru(chd)(CO)3's C bonded to H, 2 C and Ru, in eV", "methods_and_checks": ["Plane-wave PAW DFT in VASP 6.6.1, as the difference of total energies with and without a core hole, corrected on a surface for the hole's periodic images. Each functional takes the same structure, which r²SCAN+rVV10 in our DFT code relaxed, mostly from a learned potential's proposal. Each element's binding energies are tied to one measured line, so the functionals' agreement on their size shows little, and it's their changes between members that test them. The runs have a frozen core, and on our test molecules r²SCAN's 2p shifts of Al, Si, P and S were on average 6 to 7% larger than all-electron PySCF's, by up to 0.6 eV, and some metals' were off by as large a share or more. A small shift whose initial- and final-state parts nearly cancel can be off by a larger one. A member with unlike atoms of an element gives the sort that its note names. Unless the quantity names an element, that atom can be of another element from one member to the next, as the one that binds comes first. Outside metals each face has its own zero, its vacuum level, so a change of binding energy between faces includes that of their potentials, and spectra wouldn't show it as it stands. Members can differ in their site and coverage, and their own records have the known errors."], "members": [{"member": "bare Ru(0001)", "note": "1s of C in Ru(chd)(CO)3, bonded to H, 2 C and Ru; counted from free Ru(chd)(CO)3's C bonded to H, 2 C and Ru (the one at 290.13 eV in r²SCAN, 1.43, 1.51 and 2.22 Å from its heavy neighbours); its own record has a doubt; its sort is unchecked against measurements. Of its like atoms that share a line, only the one with the hole gives the shift. They differ in the gas, so a step to another member can include a change of atom.", "r²SCAN": -1.16, "RPBE": -1.21, "PBEsol": -1.04}, {"member": "Ru(0001), with a quarter layer of O in hcp hollows (2×2)", "note": "1s of C in Ru(chd)(CO)3, bonded to H, 2 C and Ru; counted from free Ru(chd)(CO)3's C bonded to H, 2 C and Ru (the one at 290.13 eV in r²SCAN, 1.43, 1.51 and 2.22 Å from its heavy neighbours); its sort is unchecked against measurements. Of its like atoms that share a line, only the one with the hole gives the shift. They differ in the gas, so a step to another member can include a change of atom.", "r²SCAN": -1.01, "RPBE": -1.06, "PBEsol": -0.89}], "agreement": {"margin": 0.1, "all methods": {"on_each_member's_sign": {"agree": 2, "disagree": 0}, "on_each_pair's_order": {"agree": 1, "disagree": 0}}, "RPBE against r²SCAN": {"on_each_member's_sign": {"agree": 2, "disagree": 0}, "on_each_pair's_order": {"agree": 1, "disagree": 0}, "mean_difference": -0.05, "mean_absolute_difference_as_percent_of_the_mean_size": 4.6, "mean_absolute_difference_in_changes_between_members_as_percent_of_their_mean_size": 0.0}, "PBEsol against r²SCAN": {"on_each_member's_sign": {"agree": 2, "disagree": 0}, "on_each_pair's_order": {"agree": 1, "disagree": 0}, "mean_difference": 0.12, "mean_absolute_difference_as_percent_of_the_mean_size": 11.1, "mean_absolute_difference_in_changes_between_members_as_percent_of_their_mean_size": 0.0}}}, {"quantity": "shift from free Ru(chd)(CO)3's C bonded to 2 H and 2 C, in eV", "methods_and_checks": ["Plane-wave PAW DFT in VASP 6.6.1, as the difference of total energies with and without a core hole, corrected on a surface for the hole's periodic images. Each functional takes the same structure, which r²SCAN+rVV10 in our DFT code relaxed, mostly from a learned potential's proposal. Each element's binding energies are tied to one measured line, so the functionals' agreement on their size shows little, and it's their changes between members that test them. The runs have a frozen core, and on our test molecules r²SCAN's 2p shifts of Al, Si, P and S were on average 6 to 7% larger than all-electron PySCF's, by up to 0.6 eV, and some metals' were off by as large a share or more. A small shift whose initial- and final-state parts nearly cancel can be off by a larger one. A member with unlike atoms of an element gives the sort that its note names. Unless the quantity names an element, that atom can be of another element from one member to the next, as the one that binds comes first. Outside metals each face has its own zero, its vacuum level, so a change of binding energy between faces includes that of their potentials, and spectra wouldn't show it as it stands. Members can differ in their site and coverage, and their own records have the known errors."], "members": [{"member": "bare Ru(0001)", "note": "1s of C in Ru(chd)(CO)3, bonded to 2 H and 2 C; counted from free Ru(chd)(CO)3's C bonded to 2 H and 2 C; its own record has a doubt; its sort is unchecked against measurements", "r²SCAN": -0.87, "RPBE": -0.91, "PBEsol": -0.75}, {"member": "Ru(0001), with a quarter layer of O in hcp hollows (2×2)", "note": "1s of C in Ru(chd)(CO)3, bonded to 2 H and 2 C; counted from free Ru(chd)(CO)3's C bonded to 2 H and 2 C; its sort is unchecked against measurements", "r²SCAN": -0.71, "RPBE": -0.75, "PBEsol": -0.61}], "agreement": {"margin": 0.1, "all methods": {"on_each_member's_sign": {"agree": 2, "disagree": 0}, "on_each_pair's_order": {"agree": 1, "disagree": 0}}, "RPBE against r²SCAN": {"on_each_member's_sign": {"agree": 2, "disagree": 0}, "on_each_pair's_order": {"agree": 1, "disagree": 0}, "mean_difference": -0.04, "mean_absolute_difference_as_percent_of_the_mean_size": 5.1, "mean_absolute_difference_in_changes_between_members_as_percent_of_their_mean_size": 0.0}, "PBEsol against r²SCAN": {"on_each_member's_sign": {"agree": 2, "disagree": 0}, "on_each_pair's_order": {"agree": 1, "disagree": 0}, "mean_difference": 0.11, "mean_absolute_difference_as_percent_of_the_mean_size": 13.9, "mean_absolute_difference_in_changes_between_members_as_percent_of_their_mean_size": 12.5}}}, {"quantity": "shift from the substrate's own line, of a surface atom that the species has changed, in eV", "methods_and_checks": ["Plane-wave PAW DFT in VASP 6.6.1, as the difference of total energies with and without a core hole, corrected on a surface for the hole's periodic images. Each functional takes the same structure, which r²SCAN+rVV10 in our DFT code relaxed, mostly from a learned potential's proposal. Each element's binding energies are tied to one measured line, so the functionals' agreement on their size shows little, and it's their changes between members that test them. The runs have a frozen core, and on our test molecules r²SCAN's 2p shifts of Al, Si, P and S were on average 6 to 7% larger than all-electron PySCF's, by up to 0.6 eV, and some metals' were off by as large a share or more. A small shift whose initial- and final-state parts nearly cancel can be off by a larger one. A member with unlike atoms of an element gives the sort that its note names. Unless the quantity names an element, that atom can be of another element from one member to the next, as the one that binds comes first. Outside metals each face has its own zero, its vacuum level, so a change of binding energy between faces includes that of their potentials, and spectra wouldn't show it as it stands. Members can differ in their site and coverage, and their own records have the known errors."], "members": [{"member": "bare Ru(0001)", "note": "3d5/2 of surface Ru bonded to 9 Ru, and to O and C of the species; its sort is unchecked against measurements", "r²SCAN": -0.06, "RPBE": -0.06, "PBEsol": -0.05}, {"member": "Ru(0001), with a quarter layer of O in hcp hollows (2×2)", "note": "3d5/2 of surface Ru bonded to 9 Ru, and to O and C of the species; its sort is unchecked against measurements", "r²SCAN": -0.17, "RPBE": -0.15, "PBEsol": -0.14}], "agreement": {"margin": 0.1, "all methods": {"on_each_member's_sign": {"agree": 1, "disagree": 0, "too_close_to_tell": 1}, "on_each_pair's_order": {"agree": 0, "disagree": 0, "too_close_to_tell": 1}}, "RPBE against r²SCAN": {"on_each_member's_sign": {"agree": 1, "disagree": 0, "too_close_to_tell": 1}, "on_each_pair's_order": {"agree": 0, "disagree": 0, "too_close_to_tell": 1}, "mean_difference": 0.01, "mean_absolute_difference_as_percent_of_the_mean_size": 8.7, "mean_absolute_difference_in_changes_between_members_as_percent_of_their_mean_size": 18.2}, "PBEsol against r²SCAN": {"on_each_member's_sign": {"agree": 1, "disagree": 0, "too_close_to_tell": 1}, "on_each_pair's_order": {"agree": 0, "disagree": 0, "too_close_to_tell": 1}, "mean_difference": 0.02, "mean_absolute_difference_as_percent_of_the_mean_size": 17.4, "mean_absolute_difference_in_changes_between_members_as_percent_of_their_mean_size": 18.2}}}]}